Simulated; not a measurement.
{"series": "Binding of NH₂OH, to give Pb(II) with n × hydroxylamine, at a net charge of +2", "what_changes": "the number of ligands, n", "about": "These values are gathered from the members' own records, and the series may have further members that aren't given here. A pair of members is compared in the methods that have both. The methods disagree on it if two put it in opposite orders, each by more than any stated margin, and it's otherwise too close to tell if one is within that margin. Signs are counted likewise. A percentage is null where the mean size is within the margin. Agreement between methods doesn't show that they're right.", "quantities": [{"quantity": "log₁₀ K of binding, with 12 outer waters", "methods_and_checks": ["Single points in def2-TZVPD and SMD water, with any CCSD(T) in a local approximation (DLPNO) and near its basis limit, on B3LYP-D4's structures and vibrations of the lowest forms that a learned potential proposed, at 25 °C. Any CCSD(T) has ωB97M-V's outer waters. All methods share their arrangements, which scatter by about 6 kJ/mol a solute, so small differences between members may be chance. Against 553 binding constants that were measured, or follow from measured constants, ωB97M-V's values with 12 outer waters were 2.5 powers of ten off on average (50% of their mean size), with a mean error of +1.8. The other methods' average misses were: PBE0-D3(BJ) 3.3, r²SCAN-D4 2.9, CCSD(T) 2.5 (on 131). Between like-charged cases that differ only in the ion or the ligand, the 2741 changes were off by 67% of their measured mean size, and 92% of the 1754 of a power of ten or more had the right sign. Within one oxidation state, the 2708 changes were off by 67% of their measured mean size, and 92% of the 1736 of a power of ten or more had the right sign. The check of ωB97M-V, whose marks were 2 powers of ten, 50% and 85%, was missed."], "members": [{"member": "n = 1", "note": "[Pb(H₂O)₆]²⁺ + NH₂OH ⇌ [Pb(NH₂OH)(H₂O)₅]²⁺ + H₂O.", "ωB97M-V": 3.2, "PBE0-D3(BJ)": 3.1, "r²SCAN-D4": 3.8}, {"member": "n = 2", "note": "[Pb(NH₂OH)(H₂O)₅]²⁺ + NH₂OH ⇌ [Pb(NH₂OH)₂(H₂O)₄]²⁺ + H₂O.", "ωB97M-V": 0.6, "PBE0-D3(BJ)": 1.5, "r²SCAN-D4": 0.7}], "agreement": {"margin": 0.5, "all methods": {"on_each_member's_sign": {"agree": 2, "disagree": 0}, "on_each_pair's_order": {"agree": 1, "disagree": 0}}, "PBE0-D3(BJ) against ωB97M-V": {"on_each_member's_sign": {"agree": 2, "disagree": 0}, "on_each_pair's_order": {"agree": 1, "disagree": 0}, "mean_difference": 0.4, "mean_absolute_difference_as_percent_of_the_mean_size": 26.3, "mean_absolute_difference_in_changes_between_members_as_percent_of_their_mean_size": 38.5}, "r²SCAN-D4 against ωB97M-V": {"on_each_member's_sign": {"agree": 2, "disagree": 0}, "on_each_pair's_order": {"agree": 1, "disagree": 0}, "mean_difference": 0.35, "mean_absolute_difference_as_percent_of_the_mean_size": 18.4, "mean_absolute_difference_in_changes_between_members_as_percent_of_their_mean_size": 19.2}}}, {"quantity": "log₁₀ K of binding, with no outer waters", "methods_and_checks": ["Single points in def2-TZVPD and SMD water, with any CCSD(T) in a local approximation (DLPNO) and near its basis limit, on B3LYP-D4's structures and vibrations of the lowest forms that a learned potential proposed, at 25 °C. Each species' form was chosen by ωB97M-V, allowing for outer waters, and so needn't be its lowest without them, or in another method. Against 553 binding constants that were measured, or follow from measured constants, ωB97M-V's values with no outer waters were 9.3 powers of ten off on average (185% of their mean size), with a mean error of +9.3. The other methods' average misses were: PBE0-D3(BJ) 10.0, r²SCAN-D4 10.1, LC-ωPBE-D3(BJ) 10.4, CCSD(T) 9.1 (on 188). Between like-charged cases that differ only in the ion or the ligand, the 2741 changes were off by 121% of their measured mean size, and 93% of the 1754 of a power of ten or more had the right sign. Within one oxidation state, the 2708 changes were off by 120% of their measured mean size, and 93% of the 1736 of a power of ten or more had the right sign. The check of ωB97M-V, whose marks were 2 powers of ten, 50% and 85%, was missed."], "members": [{"member": "n = 1", "note": "[Pb(H₂O)₆]²⁺ + NH₂OH ⇌ [Pb(NH₂OH)(H₂O)₅]²⁺ + H₂O.", "ωB97M-V": 0.5, "PBE0-D3(BJ)": 1.4, "r²SCAN-D4": 1.6, "LC-ωPBE-D3(BJ)": 1.0, "CCSD(T)": 0.7}, {"member": "n = 2", "note": "[Pb(NH₂OH)(H₂O)₅]²⁺ + NH₂OH ⇌ [Pb(NH₂OH)₂(H₂O)₃]²⁺ + 2 H₂O.", "ωB97M-V": 3.0, "PBE0-D3(BJ)": 4.3, "r²SCAN-D4": 3.4, "LC-ωPBE-D3(BJ)": 4.3, "CCSD(T)": 3.5}], "agreement": {"margin": 0.5, "all methods": {"on_each_member's_sign": {"agree": 1, "disagree": 0, "too_close_to_tell": 1}, "on_each_pair's_order": {"agree": 1, "disagree": 0}}, "PBE0-D3(BJ) against ωB97M-V": {"on_each_member's_sign": {"agree": 1, "disagree": 0, "too_close_to_tell": 1}, "on_each_pair's_order": {"agree": 1, "disagree": 0}, "mean_difference": 1.1, "mean_absolute_difference_as_percent_of_the_mean_size": 62.9, "mean_absolute_difference_in_changes_between_members_as_percent_of_their_mean_size": 16.0}, "r²SCAN-D4 against ωB97M-V": {"on_each_member's_sign": {"agree": 1, "disagree": 0, "too_close_to_tell": 1}, "on_each_pair's_order": {"agree": 1, "disagree": 0}, "mean_difference": 0.75, "mean_absolute_difference_as_percent_of_the_mean_size": 42.9, "mean_absolute_difference_in_changes_between_members_as_percent_of_their_mean_size": 28.0}, "LC-ωPBE-D3(BJ) against ωB97M-V": {"on_each_member's_sign": {"agree": 1, "disagree": 0, "too_close_to_tell": 1}, "on_each_pair's_order": {"agree": 1, "disagree": 0}, "mean_difference": 0.9, "mean_absolute_difference_as_percent_of_the_mean_size": 51.4, "mean_absolute_difference_in_changes_between_members_as_percent_of_their_mean_size": 32.0}, "CCSD(T) against ωB97M-V": {"on_each_member's_sign": {"agree": 1, "disagree": 0, "too_close_to_tell": 1}, "on_each_pair's_order": {"agree": 1, "disagree": 0}, "mean_difference": 0.35, "mean_absolute_difference_as_percent_of_the_mean_size": 20.0, "mean_absolute_difference_in_changes_between_members_as_percent_of_their_mean_size": 12.0}}}, {"quantity": "the product's shortest bond from the centre to that ligand, in Å", "methods_and_checks": ["B3LYP-D4 in C-PCM water, with no outer waters. Each species' form was chosen by ωB97M-V, allowing for outer waters, and so needn't be its lowest without them, or in another method."], "members": [{"member": "n = 1", "note": "In [Pb(NH₂OH)(H₂O)₅]²⁺.", "B3LYP-D4": 2.342}, {"member": "n = 2", "note": "In [Pb(NH₂OH)₂(H₂O)₃]²⁺.", "B3LYP-D4": 2.384}]}]}